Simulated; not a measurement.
{"formula": "Sr2PbCl6", "space_group": "P4_2/mnm", "property": "Bader charges", "method": {"name": "r²SCAN+rVV10, with Bader's analysis of the density", "program": "our DFT code", "known_error": "In our tests on over 100 crystals, our DFT code's and VASP's mean charges of an element differed by 0.01 e in the median, and by about 0.3 e at most, in perchlorates, where our DFT code's match a calculation with all the electrons."}, "notes": ["A Bader charge is not an oxidation state: in a salt it's usually smaller, and in an alloy it also counts how the atoms share the space.", "Our own script averages the atoms' charges, and gives any maximum of the density on a bond between two like atoms of a non-metal or metalloid to those atoms.", "The values leave out spin–orbit coupling.", "The remaining notes are on the crystal's structure and ground state.", "Without spin–orbit coupling, the gap in r²SCAN+rVV10 of a halide of Tl or Pb is typically about 10% too narrow.", "With spin–orbit coupling a gap in r²SCAN+rVV10 is usually too narrow, so it needn't be nearer the real one than the gap without."], "structure": {"cell": {"a": 6.668, "c": 13.355}, "sites": [["Sr", "4e", 0, 0, 0.3332], ["Pb", "2a", 0, 0, 0], ["Cl", "4f", 0.3049, 0.3049, 0], ["Cl", "8j", 0.3046, 0.3046, 0.333]], "relaxed_in": "r²SCAN+rVV10", "starting_structure": "a calculated one from the Alexandria database"}, "values": {"mean_charges_e": {"Sr": 1.64, "Pb": 1.37, "Cl": -0.78}, "mean_basin_volumes_Å3": {"Sr": 19.1, "Pb": 24.5, "Cl": 37.6}}, "ground_state": {"method": "r²SCAN+rVV10", "program": "our DFT code", "energy_above_hull_meV_per_atom": 82, "magnetic_order": "none"}, "notes_on_the_results": {"notes": ["The basins leave out 3% of the cell, where the density is under 0.001 electrons per bohr³."]}, "run_times": {"this_property": ["Our DFT code, r²SCAN+rVV10 single point with Bader charges (18 atoms, 64 k-points): 48 s on 4 vCPUs (Intel Xeon)."]}}